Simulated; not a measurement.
{"formula": "Na2AmS3", "space_group": "C2/m", "property": "orbital make-up of the electronic states", "method": {"name": "r²SCAN, with Löwdin's projections of the states", "program": "our DFT code", "known_error": "In our tests on 61 crystals, our DFT code and VASP agreed within 0.05 eV on a centre and 1 point on a share nine times in ten, but another choice of orbitals often changes a share by 10 to 60% of itself, and typically moves a centre by 0.1 eV, or by 0.3 for an early metal's d and 0.7 for a metal's p."}, "notes": ["Our DFT code projects the states on free atoms' orbitals, made orthogonal by Löwdin's method, and our own script averages over energy, so counts and shares are approximate.", "A shell's centre is the mean energy of the middle 80% of its filled states, over all its element's atoms, and its marks are the means around their 10% and 90% points. Its count includes its share of the bonds, so a formally empty shell has one too.", "Energies are from the Fermi level, and states are counted down to −12 eV, or −17 for Am 6d and S 3p. A shell may have gaps between its marks, so its centre is a mean and needn't be a level. Weight in a distant band can pull a mark far out, and the centre too.", "In reality the 5f states of Am are much changed by spin–orbit coupling and by correlation, which are left out, so their figures are only a rough guide.", "Densities of states are of both spins, and are converged to about 5%, except beside narrow peaks and in dips. Those at the Fermi level are averaged over about 0.1 eV, so beside a steep edge they take in its tail.", "The rest of the states lies in shells that aren't named, such as most elements' outer s, or in no orbital, as between the atoms. Most metals' empty p shells aren't projected on, so their neighbours' counts and shares take in part of that weight.", "The d shell of Am is wide enough to take in part of the neighbours' states, so its weight in the filled states and at the Fermi level can be too high.", "The remaining notes are on the crystal's structure and ground state.", "Nearly all the compounds of Am from which the hull is built are copies of like elements' compounds, so a missing competing phase is likelier than usual.", "A partly filled 5f shell has several states in r²SCAN, and a calculation can end in one that is up to 0.1 eV per atom above the lowest, with another gap and another ranking of the magnetic orders. In our tests against measurement, r²SCAN bound trivalent americium too weakly, by about 0.8 eV for each Am atom, and tetravalent by 0.4. So it can make americium divalent where it really isn't.", "The ground state's moments on americium are the spins alone, without the orbital moments that spin–orbit coupling brings. In trivalent americium, the usual kind, the orbital moment cancels the spin, so americium may really have no moment.", "r²SCAN puts the filled 5f levels of americium too high and the empty ones too low, which can close a gap, and then makes its magnetic order unreliable.", "r²SCAN can give a metal moments that are too large, or that the real one lacks, and can choose the wrong order."], "caution": "The crystal's structure or ground state is in some doubt; see the notes after the results.", "structure": {"cell": {"a": 6.985, "b": 12.087, "c": 6.931, "beta": 109.71}, "sites": [["Na", "2a", 0, 0, 0], ["Na", "2d", 0, 0.5, 0.5], ["Na", "4g", 0, 0.3398, 0], ["Am", "4h", 0, 0.1668, 0.5], ["S", "4i", 0.2235, 0, 0.7303], ["S", "8j", 0.2458, 0.1774, 0.2725]], "relaxed_in": "r²SCAN", "starting_structure": "a guess, made by putting other elements into another crystal's structure, with its cell estimated from like compounds, by learned potentials and a fit to DFT's volumes"}, "values": {"filled_shells": {"Am 6d": {"electrons_per_atom": 2.3, "centre_eV": null, "lower_mark_eV": null, "upper_mark_eV": -1.5}, "Am 5f": {"electrons_per_atom": 6.3, "centre_eV": -1.06, "lower_mark_eV": -1.9, "upper_mark_eV": -0.4}, "S 3p": {"electrons_per_atom": 4.7, "centre_eV": -1.9, "lower_mark_eV": -3.0, "upper_mark_eV": -0.9}}, "states_at_the_fermi_level_per_eV_per_atom": 0.27, "mean_states_per_eV_per_atom_in_ranges_from_the_fermi_level": {"−1.5 to 0 eV": 1.1, "−0.3 to 0 eV": 0.5, "0 to 0.3 eV": 0.31, "0 to 1.5 eV": 0.22}, "shares_at_the_fermi_level_percent": {"Am 5f": 57, "S 3p": 37, "Am 6d": 3, "the rest": 3}, "states_at_the_fermi_level_per_eV_per_atom_of_its_element": {"Am 6d": 0.047, "Am 5f": 0.93, "S 3p": 0.2}}, "ground_state": {"method": "r²SCAN", "program": "our DFT code", "energy_above_hull_meV_per_atom": 28, "magnetic_order": "ferromagnetic", "kind_of_order_is_decided_in_this_method": false}, "notes_on_the_results": {"notes": ["Part of Am 6d lies far down, among the s bands, which pull its lower mark down to −11.7 eV, and can pull its centre too, which comes out at −4.32 eV, so neither is given as a value.", "Within 1.5 eV of the Fermi level the density of states, per eV and atom and averaged over about 0.1 eV, is highest (1.94) at −0.95 eV. It stays above half of that from −2.53 to −0.58 eV, which reaches beyond those 1.5 eV. Within 1.5 eV of the Fermi level it is lowest (0.000) at the upper end of that range.", "The remaining notes are on the crystal's structure and ground state.", "The magnetic order is undecided, since the lowest states are too close to rank with confidence."]}, "run_times": {"this_property": ["Our DFT code, r²SCAN single point with density of states (12 atoms, 6×6×6 k-mesh, 1,440-point k-mesh for the density of states, spin-polarised): 54 s on 16 vCPUs (AMD EPYC)."]}}